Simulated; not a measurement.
{"formula": "LiSr3NbO6", "space_group": "R-3c", "property": "effective masses", "method": {"name": "r²SCAN without spin–orbit coupling or phonons, as the bare bands' conductivity masses, averaged over each edge's carriers at 300 K", "program": "The DFT code and BoltzTraP2 26.3.1", "known_error": "We have no test on bands as narrow as its holes', whose masses depend strongly on the functional, and whose real carriers often hop as small polarons, while in our tests the electrons' masses of 12 semiconductors were 8% off HSE06's."}, "notes": ["A carrier's mass is the harmonic mean over directions.", "The distance to the next band is the least at one k-point, among the states within 0.1 eV of the edge.", "Coordinates of k are in the reciprocal axes of the conventional cell.", "The remaining notes are on the crystal's structure and ground state.", "In a wide-gap oxide of Ti, V, Nb, Ta, Mo or W, the gap in r²SCAN is typically 0 to 15% below the measured edge of absorption, by our tests."], "structure": {"cell": {"a": 9.802, "c": 11.17}, "sites": [["Li", "6a", 0, 0, 0.25], ["Sr", "18e", 0.3534, 0, 0.25], ["Nb", "6b", 0, 0, 0], ["O", "36f", 0.0243, 0.1763, 0.3955]], "relaxed_in": "r²SCAN", "starting_structure": "a calculated one from the Materials Project"}, "values": {"electron_mass_mₑ": 1.5, "electron_masses_by_direction_mₑ": {"in the ab plane": 2.1, "along c": 1.0}, "electron_density_of_states_mass_mₑ": 3.9, "effective_density_of_conduction_states_at_300_K_per_cm3": 1.9e+20, "conduction_bottom_at": "zone-boundary point k = (0.5, 0.5, 0)", "distance_to_the_next_conduction_band_eV": 0.0, "hole_mass_mₑ": 3.3, "hole_masses_by_direction_mₑ": {"in the ab plane": 4.5, "along c": 2.2}, "hole_density_of_states_mass_mₑ": 7.1, "effective_density_of_valence_states_at_300_K_per_cm3": 4.7e+20, "valence_top_at": "zone-boundary point k = (0.5, 0.5, 0)", "distance_to_the_next_valence_band_eV": 0.0}, "ground_state": {"method": "r²SCAN", "program": "dft", "energy_above_hull_meV_per_atom": 0, "magnetic_order": "none"}, "run_times": {"this_property": ["r²SCAN single point with band energies (22 atoms, 32 k-points, bands at 28 k-points): 19 s on 4 vCPUs (AMD EPYC).", "r²SCAN single point with band energies, 4 runs (22 atoms, 32 k-points): from 20 s (bands at 258 k-points) to 36 s (bands at 320 k-points) on 16 vCPUs (AMD EPYC), summing to 1.9 min.", "BoltzTraP2, band interpolation and Boltzmann transport (22 atoms, 11 bands, 426 irreducible k-points): 8 s on 4 vCPUs (AMD EPYC).", "Together these used 32 vCPU-minutes."]}}